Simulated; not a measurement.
{"material": "amorphous Sc₀.₆Y₀.₄O₁.₅ on monolayer MoS₂", "family": "amorphous insulators on monolayer channels", "design": {"channel": "MoS2", "host": "Sc", "guest": "Y", "share": 0.4, "nitrogen": 0}, "what": "one periodic stack of amorphous Sc₀.₆Y₀.₄O₁.₅ and monolayer MoS₂, with two interfaces", "formula": "Mo12Sc28Y18H8O73S24", "method": "A stack is periodic, with one perfect trigonal prismatic sheet of 12 formula units between the two faces of a film of the insulator. The film was melted and quenched alone by the learned potential PET-MAD, with every mass set to 25 u, and four hydrogens on each face, which extra anions balance (two H₂O in an oxide). Restraints kept it within 21 Å, the anions apart, and each hydrogen on an anion near its face. That potential, with D3's dispersion, laid the sheet on the film and set the stack's height. Then r²SCAN+rVV10 relaxed its atoms for up to about eight steps at Γ, and r²SCAN at one other k-point lined up the sheet and the film's middle by the potentials at their atoms. The insulator's edges are medians over 6 cells of the glass alone, which PET-MAD quenched and r²SCAN relaxed. They are from PBE0 with 1/ε∞ of exact exchange, in one snapshot of PET-MAD's zero-point and 300 K vibrations. The sheet is cut from the 2H crystal, as r²SCAN+rVV10 relaxes that. Its edges are the free sheet's in HSE06, each moved as spin–orbit coupling moves r²SCAN's. The code is our DFT code, but for the crystal, the spin–orbit shifts and the glass's ε∞, which are VASP's.", "check_against_measurements": {"summary": "This method failed its check, against 20 barriers for holes by photoemission on MoS₂ and WS₂ of one or more layers. A change of insulator was 1.31 eV off (root mean square), where 0.5 was allowed and predicting no change gives 1.28. The values were 1.0 eV off, and the worst, one each of TiO₂ and ZnO, 2.5 eV. Three changes of channel on silica were 0.95 eV off, against 0.57. Six conduction edges by internal photoemission were from 0.4 eV too low to 1.4 eV too high. These figures are from before hydrogen was tethered to the anions in the melt. The channel's gap, which the barrier for electrons subtracts, is unchecked, as are the density, the permittivity and the bonds.", "properties": {}}, "caveats": ["The barriers rest on the dipoles of the film's faces, which the potential and the assumed amount of hydrogen set, and the standard errors leave that out. The potential feels no long-range field, and nothing keeps a film unpolarised. So a stack's barriers are for the film's middle, between faces whose own can differ by 2 eV. An insulator that is grown on a sheet may meet it quite differently, and its screening of the sheet's gap isn't included.", "A stack has a gap if r²SCAN gives it over 0.3 eV at its one k-point. The others are averaged in, and the mean is unsound if they are the majority.", "By our own rule, a cell is partly crystallised if its cations' strongest Bragg peak is over half a perfect crystal's. Glassy ones have 0.15 to 0.4 of it, and some lie between.", "The hybrid's gaps of these glasses can miss those of real films by about 2 eV either way. Silica's is 9.9 eV against a measured 8.9 (Afanas'ev and Stesmans, 2000).", "The quick quench leaves defects in some films, such as molecules of water, or silicon with under four anions."], "this_stack": {"electron_barrier_ev": 3.191, "hole_barrier_ev": 0.531, "r2scan_gap_at_one_k_point_ev": 1.588}, "mean_of_all_stacks": {"electron_barrier_ev": 3.191, "hole_barrier_ev": 0.532, "percent_with_a_gap": 100.0}, "partly_crystallised": false, "strongest_bragg_peak_of_the_cations": 0.213, "closest_pair_across_without_hydrogen": {"atoms": "S–O", "angstrom": 2.71}, "hydrogens_on_no_anion": 0, "oxygens_with_two_or_more_hydrogens": 0, "quench_ps": 13.8, "structure_from_learned_potential": {"lattice_angstrom": [[11.0, 0.0, 0.0], [-5.5, 9.526, 0.0], [0.0, 0.0, 25.501]], "sites_fractional": [["Mo", 0.2007, 0.6918, 0.057], ["S", 0.8662, 0.3573, 0.9939], ["S", 0.8706, 0.3606, 0.1151], ["Mo", 0.3657, 0.0241, 0.0577], ["S", 0.0352, 0.6928, 0.996], ["S", 0.0319, 0.6899, 0.1174], ["Mo", 0.1996, 0.1925, 0.0575], ["S", 0.8659, 0.8596, 0.9962], ["S", 0.8652, 0.8581, 0.1183], ["Mo", 0.3661, 0.5257, 0.0572], ["S", 0.0325, 0.1887, 0.9958], ["S", 0.0321, 0.1934, 0.1177], ["Mo", 0.5324, 0.8583, 0.058], ["S", 0.2021, 0.5271, 0.9952], ["S", 0.1982, 0.5241, 0.1174], ["Mo", 0.5311, 0.3585, 0.0564], ["S", 0.1988, 0.0248, 0.9973], ["S", 0.1986, 0.0247, 0.1184], ["Mo", 0.6989, 0.6935, 0.0566], ["S", 0.3646, 0.359, 0.9961], ["S", 0.3664, 0.3596, 0.1181], ["Mo", 0.8659, 0.0246, 0.0575], ["S", 0.532, 0.6932, 0.9964], ["S", 0.5325, 0.6917, 0.1187], ["Mo", 0.7006, 0.1926, 0.0562], ["S", 0.3675, 0.8592, 0.9968], ["S", 0.3655, 0.8577, 0.1188], ["Mo", 0.8679, 0.5248, 0.0552], ["S", 0.5311, 0.1908, 0.996], ["S", 0.5335, 0.1934, 0.1174], ["Mo", 0.0316, 0.8576, 0.0574], ["S", 0.6984, 0.5258, 0.9954], ["S", 0.7022, 0.5262, 0.1153], ["Mo", 0.0345, 0.3588, 0.055], ["S", 0.6992, 0.0235, 0.9964], ["S", 0.7008, 0.0282, 0.1182], ["Sc", 0.0121, 0.1244, 0.6338], ["Sc", 0.0114, 0.2987, 0.815], ["Y", 0.5855, 0.9674, 0.6256], ["O", 0.3512, 0.8656, 0.4399], ["Sc", 0.88, 0.3123, 0.5782], ["O", 0.6896, 0.6724, 0.5638], ["O", 0.9056, 0.9577, 0.6856], ["Y", 0.5368, 0.8618, 0.28], ["Sc", 0.7406, 0.3749, 0.7919], ["O", 0.1971, 0.142, 0.5906], ["O", 0.2179, 0.1448, 0.4018], ["Y", 0.3157, 0.5981, 0.4913], ["O", 0.3546, 0.5248, 0.5715], ["O", 0.0547, 0.4633, 0.5406], ["O", 0.5784, 0.4604, 0.2251], ["O", 0.9327, 0.9185, 0.7972], ["O", 0.4776, 0.3639, 0.6104], ["Sc", 0.6768, 0.6262, 0.4906], ["Sc", 0.887, 0.7064, 0.399], ["O", 0.0224, 0.7894, 0.6714], ["Y", 0.011, 0.3048, 0.4513], ["O", 0.9188, 0.9576, 0.5812], ["O", 0.8747, 0.8778, 0.3613], ["O", 0.4639, 0.2985, 0.716], ["O", 0.8023, 0.3132, 0.3989], ["Sc", 0.3518, 0.1783, 0.6542], ["O", 0.5251, 0.1402, 0.6421], ["O", 0.8874, 0.2417, 0.2919], ["O", 0.8818, 0.4442, 0.6403], ["O", 0.7182, 0.579, 0.6616], ["Y", 0.9035, 0.7135, 0.8231], ["Y", 0.0295, 0.6367, 0.5096], ["Y", 0.692, 0.3297, 0.4748], ["Sc", 0.3097, 0.0359, 0.4264], ["Sc", 0.2874, 0.3491, 0.7356], ["O", 0.3918, 0.3555, 0.334], ["Sc", 0.2699, 0.1528, 0.3195], ["O", 0.9947, 0.1808, 0.8721], ["O", 0.3238, 0.1795, 0.8854], ["O", 0.6056, 0.9768, 0.7156], ["O", 0.3489, 0.1639, 0.2437], ["Y", 0.342, 0.3228, 0.5437], ["O", 0.7538, 0.3206, 0.209], ["O", 0.7164, 0.3405, 0.5604], ["Sc", 0.3876, 0.9172, 0.5159], ["Y", 0.6443, 0.7843, 0.3912], ["O", 0.0748, 0.1017, 0.2891], ["O", 0.8274, 0.2146, 0.5006], ["O", 0.0275, 0.8434, 0.8899], ["O", 0.5654, 0.933, 0.538], ["Sc", 0.574, 0.2675, 0.2374], ["O", 0.352, 0.777, 0.6499], ["Sc", 0.2289, 0.8008, 0.7014], ["O", 0.5327, 0.4102, 0.4913], ["Sc", 0.4127, 0.2526, 0.8133], ["Sc", 0.946, 0.3451, 0.7053], ["Y", 0.8761, 0.4182, 0.3273], ["Y", 0.4123, 0.3827, 0.4191], ["O", 0.2511, 0.7299, 0.5417], ["O", 0.0677, 0.7382, 0.7703], ["Sc", 0.874, 0.0556, 0.3187], ["O", 0.6047, 0.7821, 0.6436], ["O", 0.576, 0.0842, 0.2632], ["O", 0.0507, 0.329, 0.6389], ["Y", 0.0889, 0.9771, 0.7321], ["O", 0.6753, 0.5884, 0.3856], ["Y", 0.589, 0.14, 0.3555], ["O", 0.3302, 0.751, 0.7573], ["O", 0.083, 0.8501, 0.4369], ["Sc", 0.5359, 0.5863, 0.6191], ["O", 0.0951, 0.577, 0.697], ["O", 0.754, 0.9725, 0.2519], ["O", 0.7731, 0.4958, 0.8612], ["Sc", 0.004, 0.0174, 0.4184], ["Sc", 0.4813, 0.7478, 0.7128], ["O", 0.3156, 0.7825, 0.322], ["Sc", 0.1499, 0.5932, 0.7815], ["O", 0.4493, 0.44, 0.7934], ["O", 0.3461, 0.0287, 0.3468], ["Sc", 0.8587, 0.7762, 0.6184], ["O", 0.7286, 0.3036, 0.7148], ["Y", 0.0901, 0.9724, 0.5326], ["O", 0.1547, 0.4099, 0.7568], ["O", 0.8294, 0.5708, 0.4668], ["O", 0.655, 0.3461, 0.3105], ["Sc", 0.6629, 0.3621, 0.634], ["O", 0.7947, 0.8364, 0.4622], ["O", 0.4207, 0.5356, 0.6922], ["Sc", 0.5396, 0.1249, 0.725], ["Sc", 0.1907, 0.731, 0.3889], ["O", 0.1324, 0.5062, 0.8543], ["O", 0.5441, 0.6904, 0.3151], ["Sc", 0.77, 0.1576, 0.2293], ["O", 0.5078, 0.2055, 0.4236], ["O", 0.8097, 0.1129, 0.6044], ["O", 0.248, 0.3793, 0.4708], ["O", 0.1377, 0.5667, 0.4357], ["O", 0.6494, 0.9709, 0.3528], ["O", 0.3155, 0.0541, 0.5089], ["O", 0.178, 0.1793, 0.6876], ["O", 0.212, 0.1599, 0.7911], ["O", 0.992, 0.6399, 0.3549], ["O", 0.9366, 0.4255, 0.7839], ["O", 0.9895, 0.7605, 0.5629], ["O", 0.5573, 0.1959, 0.8014], ["Sc", 0.7875, 0.9585, 0.7442], ["O", 0.6391, 0.7472, 0.7543], ["Sc", 0.9121, 0.5973, 0.6985], ["O", 0.9602, 0.1551, 0.3886], ["Y", 0.7923, 0.0003, 0.5242], ["O", 0.8972, 0.1703, 0.7527], ["Y", 0.1943, 0.5596, 0.616], ["Sc", 0.5929, 0.5491, 0.7365], ["O", 0.5012, 0.6299, 0.4502], ["O", 0.3051, 0.0083, 0.7087], ["O", 0.0157, 0.1038, 0.489], ["O", 0.7724, 0.5592, 0.7623], ["Y", 0.5845, 0.5212, 0.3063], ["Y", 0.0899, 0.0632, 0.8638], ["H", 0.6196, 0.5072, 0.1925], ["H", 0.2887, 0.1011, 0.2168], ["H", 0.3212, 0.8759, 0.321], ["H", 0.0925, 0.1499, 0.2561], ["H", 0.2054, 0.5208, 0.8784], ["H", 0.3728, 0.1722, 0.9153], ["H", 0.7732, 0.4708, 0.8972], ["H", 0.0592, 0.8137, 0.9198]]}, "structure_after_r2scan": {"lattice_angstrom": [[11.0, 0.0, 0.0], [-5.5, 9.526, 0.0], [0.0, 0.0, 25.501]], "sites_fractional": [["Mo", 0.2434, 0.6908, 0.0552], ["S", 0.9098, 0.3579, 0.9924], ["S", 0.9118, 0.3567, 0.1153], ["Mo", 0.4087, 0.023, 0.0547], ["S", 0.0768, 0.6913, 0.9943], ["S", 0.0762, 0.6894, 0.1168], ["Mo", 0.2433, 0.1911, 0.0556], ["S", 0.9083, 0.859, 0.9954], ["S", 0.9089, 0.8578, 0.1176], ["Mo", 0.4101, 0.5245, 0.0553], ["S", 0.0767, 0.1887, 0.9938], ["S", 0.0775, 0.1933, 0.1167], ["Mo", 0.5766, 0.8584, 0.0558], ["S", 0.2447, 0.5254, 0.9934], ["S", 0.2417, 0.523, 0.116], ["Mo", 0.5754, 0.3572, 0.0549], ["S", 0.2402, 0.0217, 0.9949], ["S", 0.243, 0.0239, 0.1168], ["Mo", 0.7427, 0.6917, 0.0558], ["S", 0.4088, 0.3579, 0.9939], ["S", 0.4099, 0.3579, 0.1167], ["Mo", 0.91, 0.0255, 0.0563], ["S", 0.577, 0.6921, 0.9944], ["S", 0.5757, 0.6911, 0.1171], ["Mo", 0.7432, 0.1924, 0.0543], ["S", 0.4104, 0.857, 0.9939], ["S", 0.4092, 0.8576, 0.1168], ["Mo", 0.9107, 0.5232, 0.055], ["S", 0.5748, 0.1907, 0.9932], ["S", 0.5744, 0.1895, 0.1152], ["Mo", 0.0745, 0.8564, 0.0561], ["S", 0.7435, 0.5252, 0.9944], ["S", 0.7444, 0.5233, 0.1155], ["Mo", 0.0768, 0.3574, 0.0536], ["S", 0.7438, 0.0242, 0.9943], ["S", 0.7433, 0.0283, 0.1169], ["Sc", 0.992, 0.1116, 0.6335], ["Sc", 0.9839, 0.2831, 0.8179], ["Y", 0.5646, 0.9515, 0.624], ["O", 0.35, 0.8956, 0.4359], ["Sc", 0.8696, 0.3125, 0.5823], ["O", 0.6763, 0.6661, 0.5656], ["O", 0.8812, 0.9417, 0.6838], ["Y", 0.5352, 0.8815, 0.2838], ["Sc", 0.7067, 0.3513, 0.7928], ["O", 0.1768, 0.1363, 0.5898], ["O", 0.2295, 0.1796, 0.3976], ["Y", 0.3132, 0.6102, 0.4997], ["O", 0.3455, 0.5159, 0.5721], ["O", 0.0604, 0.4762, 0.5538], ["O", 0.6052, 0.4952, 0.2239], ["O", 0.9021, 0.8999, 0.7966], ["O", 0.4569, 0.3478, 0.6086], ["Sc", 0.6706, 0.6358, 0.4914], ["Sc", 0.8866, 0.7311, 0.405], ["O", 0.9975, 0.774, 0.6724], ["Y", 0.0123, 0.321, 0.4519], ["O", 0.8996, 0.9534, 0.5783], ["O", 0.8705, 0.9, 0.3637], ["O", 0.4356, 0.2887, 0.7153], ["O", 0.8124, 0.3331, 0.4026], ["Sc", 0.326, 0.165, 0.6529], ["O", 0.4984, 0.1222, 0.642], ["O", 0.882, 0.2621, 0.2923], ["O", 0.8503, 0.4219, 0.6461], ["O", 0.6914, 0.5622, 0.6622], ["Y", 0.8653, 0.692, 0.8223], ["Y", 0.0235, 0.6352, 0.5185], ["Y", 0.6945, 0.3473, 0.4758], ["Sc", 0.3157, 0.0651, 0.4231], ["Sc", 0.2536, 0.3317, 0.7351], ["O", 0.4116, 0.3841, 0.3303], ["Sc", 0.2789, 0.183, 0.3168], ["O", 0.9719, 0.1651, 0.8755], ["O", 0.2923, 0.1585, 0.8841], ["O", 0.5807, 0.9582, 0.7154], ["O", 0.3592, 0.189, 0.2398], ["Y", 0.3301, 0.3072, 0.5381], ["O", 0.7404, 0.3233, 0.1985], ["O", 0.7061, 0.342, 0.5616], ["Sc", 0.3883, 0.9456, 0.5112], ["Y", 0.6435, 0.805, 0.3944], ["O", 0.0751, 0.1152, 0.2893], ["O", 0.832, 0.2327, 0.5034], ["O", 0.0034, 0.8222, 0.8878], ["O", 0.555, 0.9353, 0.5352], ["Sc", 0.5819, 0.2937, 0.2389], ["O", 0.3274, 0.7584, 0.6505], ["Sc", 0.1996, 0.7823, 0.699], ["O", 0.5272, 0.4208, 0.4867], ["Sc", 0.3802, 0.2364, 0.8114], ["Sc", 0.9118, 0.3234, 0.7094], ["Y", 0.8926, 0.4437, 0.3337], ["Y", 0.4139, 0.4216, 0.4163], ["O", 0.2477, 0.762, 0.5332], ["O", 0.0327, 0.7181, 0.7712], ["Sc", 0.8745, 0.0749, 0.3198], ["O", 0.5811, 0.7672, 0.6442], ["O", 0.5782, 0.1065, 0.2643], ["O", 0.0241, 0.3098, 0.6451], ["Y", 0.0627, 0.959, 0.7318], ["O", 0.6714, 0.6079, 0.3891], ["Y", 0.6004, 0.1664, 0.3551], ["O", 0.3003, 0.7358, 0.757], ["O", 0.0831, 0.8872, 0.4358], ["Sc", 0.5212, 0.5715, 0.6186], ["O", 0.0664, 0.5595, 0.7], ["O", 0.752, 0.991, 0.2517], ["O", 0.7315, 0.4753, 0.8613], ["Sc", 0.0177, 0.0461, 0.4153], ["Sc", 0.4551, 0.7343, 0.7135], ["O", 0.3154, 0.8024, 0.3262], ["Sc", 0.1199, 0.5791, 0.7825], ["O", 0.4159, 0.4243, 0.7928], ["O", 0.3584, 0.0642, 0.3434], ["Sc", 0.8418, 0.7741, 0.6188], ["O", 0.6955, 0.2758, 0.7182], ["Y", 0.0728, 0.97, 0.5292], ["O", 0.1218, 0.3921, 0.7583], ["O", 0.8318, 0.5897, 0.4696], ["O", 0.6777, 0.3773, 0.3103], ["Sc", 0.6366, 0.3435, 0.6349], ["O", 0.792, 0.8432, 0.4644], ["O", 0.3782, 0.5177, 0.6886], ["Sc", 0.5073, 0.0985, 0.7256], ["Sc", 0.1875, 0.7468, 0.3937], ["O", 0.106, 0.4915, 0.8561], ["O", 0.5496, 0.7128, 0.3174], ["Sc", 0.7686, 0.1745, 0.2303], ["O", 0.5197, 0.2091, 0.4263], ["O", 0.7893, 0.1066, 0.6042], ["O", 0.2452, 0.3953, 0.4708], ["O", 0.1327, 0.58, 0.4407], ["O", 0.6553, 0.9936, 0.3539], ["O", 0.3087, 0.0822, 0.5068], ["O", 0.1523, 0.1609, 0.6875], ["O", 0.1789, 0.1457, 0.7903], ["O", 0.9914, 0.6638, 0.3599], ["O", 0.905, 0.4066, 0.787], ["O", 0.9785, 0.765, 0.5654], ["O", 0.5199, 0.1733, 0.8014], ["Sc", 0.7611, 0.9396, 0.7435], ["O", 0.6113, 0.7264, 0.7534], ["Sc", 0.8836, 0.5817, 0.6995], ["O", 0.9718, 0.1845, 0.3856], ["Y", 0.7848, 0.0122, 0.5226], ["O", 0.8678, 0.1493, 0.7567], ["Y", 0.1931, 0.5262, 0.6296], ["Sc", 0.561, 0.5261, 0.7354], ["O", 0.495, 0.6495, 0.4526], ["O", 0.279, 0.9921, 0.709], ["O", 0.0122, 0.1166, 0.4868], ["O", 0.7385, 0.5351, 0.7621], ["Y", 0.6051, 0.5536, 0.3067], ["Y", 0.0586, 0.0421, 0.8615], ["H", 0.6754, 0.5335, 0.1968], ["H", 0.3177, 0.0984, 0.223], ["H", 0.3242, 0.8971, 0.3257], ["H", 0.0692, 0.1012, 0.2518], ["H", 0.1828, 0.5054, 0.8781], ["H", 0.3405, 0.1317, 0.9088], ["H", 0.7277, 0.4515, 0.8977], ["H", 0.0569, 0.7964, 0.9104]]}, "definitions": "The barrier for holes is the channel's valence edge less the insulator's, and that for electrons is the insulator's conduction edge less the channel's. By our own rule, the glass's valence edge passes over one filled level for every 20 anions, which in oxides usually puts it 0.2 to 0.7 eV under the highest, and with nitrogen can put it further. Its conduction edge passes over up to as many empty levels that are spread over fewer than ten atoms.", "run_times": ["r²SCAN and HSE06 on the channel in our DFT code, 2 runs (3 to 12 atoms): 8 to 30 s each on 16 vCPUs (AMD EPYC, Intel Xeon).", "melt, quench and vibrations of the glass with PET-MAD, 6 runs (100 atoms): 2,386 to 2,491 s each on 4 vCPUs (AMD EPYC).", "r²SCAN relaxation of the glass in our DFT code, 6 runs (100 atoms): 140 to 402 s each on 16 vCPUs (AMD EPYC, Intel Xeon).", "levels of the glass in our DFT code, once with HSE06 and twice with dielectric-dependent PBE0, 6 runs (100 atoms): 221 to 456 s each on 16 vCPUs (AMD EPYC, Intel Xeon).", "melt and quench of the film with PET-MAD, 16 runs (127 atoms): 1,159 to 7,554 s each on 4 vCPUs (AMD EPYC, Intel Xeon).", "relaxation of the sheet on the film with PET-MAD and D3, 16 runs (163 atoms): 347 to 991 s each on 4 vCPUs (AMD EPYC, Intel Xeon).", "r²SCAN+rVV10 relaxation of the stack in our DFT code, 16 runs (163 atoms): 68 to 150 s each on 16 vCPUs (AMD EPYC, Intel Xeon)."]}